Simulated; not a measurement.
{"formula": "HgAsO3", "space_group": "P-31m", "property": "spin–orbit splittings at the band edges", "method": {"name": "r²SCAN with spin–orbit coupling", "program": "dft", "known_error": "In our tests on 11 semiconductors with no atom heavier than tellurium, r²SCAN's split-off energies were typically 5% under the measured ones (in Carrier and Wei, arXiv:cond-mat/0403409), while its gaps are usually too narrow, and its spin splittings have had only one test against measurement (Sakano et al., arXiv:1205.3005)."}, "notes": ["The bands, and so the gap, were made self-consistent with spin–orbit coupling, with no atom moved.", "The crystal has an inversion, which with time reversal keeps every level twofold, so no band's spins are split.", "Coordinates of k are in the reciprocal axes of the conventional cell.", "The remaining notes are on the crystal's structure and ground state.", "The gap in r²SCAN is typically 20 to 30% too narrow, by our tests."], "values": {"r²SCAN_gap_without_the_coupling_eV": 1.85, "r²SCAN_gap_with_the_coupling_eV": 1.85, "valence_top_at": "near k = (0.67, −0.33, 0.21)", "conduction_bottom_at": "A", "valence_spin_splitting_meV": 0, "valence_spin_splitting_coefficient_α_eV_Å": 0, "conduction_spin_splitting_meV": 0, "conduction_spin_splitting_coefficient_α_eV_Å": 0}, "structure": {"cell": {"a": 4.861, "c": 7.677}, "sites": [["Hg", "2e", 0, 0, 0.3335], ["As", "2c", "1/3", "2/3", 0], ["O", "6k", 0.3783, 0, 0.1335]], "relaxed_in": "r²SCAN", "starting_structure": "a calculated one from the Materials Project"}, "ground_state": {"method": "r²SCAN", "program": "dft", "energy_above_hull_meV_per_atom": 0, "magnetic_order": "none"}, "notes_on_the_results": {"notes": ["Without the coupling, neither edge is a threefold level that lies clear of the other bands, so no split-off energy is given."]}, "run_times": {"this_property": ["r²SCAN+SOC single point with band energies (10 atoms, 75 k-points, with a search for the band edges over many further k-points): 16 s on 16 vCPUs (Intel Xeon)."]}}